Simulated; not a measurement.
{"formula": "Hf3C2O", "space_group": "C2/m", "property": "orbital make-up of the electronic states", "method": {"name": "r²SCAN, with Löwdin's projections of the states", "program": "our DFT code", "known_error": "In our tests on 61 crystals, our DFT code and VASP agreed within 0.05 eV on a centre and 1 point on a share nine times in ten, but another choice of orbitals often changes a share by 10 to 60% of itself, and typically moves a centre by 0.1 eV, or by 0.3 for an early metal's d and 0.7 for a metal's p."}, "notes": ["Our DFT code projects the states on free atoms' orbitals, made orthogonal by Löwdin's method, and our own script averages over energy, so counts and shares are approximate.", "A shell's centre is the mean energy of the middle 80% of its filled states, over all its element's atoms, and its marks are the means around their 10% and 90% points. Its count includes its share of the bonds, so a formally empty shell has one too.", "What a shell has below the lowest energy that is counted, as in the 2s bands of N, O and F, is left out, so its count can be short.", "Energies are from the Fermi level, and states are counted down to −12 eV. A shell may have gaps between its marks, so its centre is a mean and needn't be a level. Weight in a distant band can pull a mark far out, and the centre too.", "Densities of states are of both spins, and are converged to about 5%, except beside narrow peaks and in dips. Those at the Fermi level are averaged over about 0.1 eV, so beside a steep edge they take in its tail.", "The rest of the states lies in shells that aren't named, such as most elements' outer s, or in no orbital, as between the atoms. Most metals' empty p shells aren't projected on, so their neighbours' counts and shares take in part of that weight.", "These states are calculated without spin–orbit coupling, which would split Hf 5d."], "structure": {"cell": {"a": 10.889, "b": 3.255, "c": 9.24, "beta": 115.58}, "sites": [["Hf", "4i", 0.0076, 0, 0.2563], ["Hf", "4i", 0.3351, 0, 0.4245], ["Hf", "4i", 0.3453, 0, 0.9129], ["C", "2a", 0, 0, 0], ["C", "2c", 0, 0, 0.5], ["C", "4i", 0.3355, 0, 0.6691], ["O", "4i", 0.3287, 0, 0.1554]], "relaxed_in": "r²SCAN", "starting_structure": "a calculated one from the Alexandria database"}, "values": {"filled_shells": {"Hf 5d": {"electrons_per_atom": 2.6, "centre_eV": -4.33, "lower_mark_eV": -9.5, "upper_mark_eV": -0.9}, "C 2p": {"electrons_per_atom": 3.4, "centre_eV": -4.02, "lower_mark_eV": -5.8, "upper_mark_eV": -2.6}, "O 2p": {"electrons_per_atom": 4.9, "centre_eV": -6.99, "lower_mark_eV": -8.0, "upper_mark_eV": -4.7}}, "states_at_the_fermi_level_per_eV_per_atom": 0.24, "mean_states_per_eV_per_atom_in_ranges_from_the_fermi_level": {"−1.5 to 0 eV": 0.18, "−0.3 to 0 eV": 0.2, "0 to 0.3 eV": 0.24, "0 to 1.5 eV": 0.3}, "shares_at_the_fermi_level_percent": {"Hf 5d": 77, "C 2p": 13, "O 2p": 6, "the rest": 4}, "states_at_the_fermi_level_per_eV_per_atom_of_its_element": {"Hf 5d": 0.37, "C 2p": 0.093, "O 2p": 0.081}}, "ground_state": {"method": "r²SCAN", "program": "our DFT code", "energy_above_hull_meV_per_atom": 46, "magnetic_order": "none"}, "notes_on_the_results": {"notes": ["Within 1.5 eV of the Fermi level the density of states, per eV and atom and averaged over about 0.1 eV, is highest (0.36) at +0.90 eV. Within 1.5 eV of the Fermi level it is lowest (0.12) at the lower end of that range."]}, "run_times": {"this_property": ["Our DFT code, r²SCAN single point with density of states (12 atoms, 12×12×12 k-mesh, 22×22×22 k-mesh for the density of states): 3.6 min on 16 vCPUs (AMD EPYC)."]}}